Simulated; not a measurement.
{"material": "amorphous SiO₂/largely crystalline HfO₂ with an oxide layer of 50% Al and 50% In", "family": "dipole layers between amorphous silica and largely crystalline hafnia", "design": {"dopant": "Al", "codopant": "In", "share": 50}, "added_cations_1e14_per_cm2": {"Al": 3.63, "In": 3.63}, "method": "Learned potentials made this structure. NEP89 quenched the two films, and PET-MAD relaxed them, and then, with every mass set to 25 u, melted the middle of the stack at 5000 K, held it at 3200 K for 4.5 ps, cooled it to 1400 K in 9 ps and then to 100 K, and relaxed it. r²SCAN at 500 eV (PAW, Γ point, dipole correction) then relaxed it for up to 12 steps, towards 0.12 eV/Å. Atoms tagged 0 stayed where the potentials put them, and those tagged 2 moved as one body. The undoped stacks' and crystalline oxides' values were calculated beforehand in the DFT code, with the same PAW files. A threshold shift is the vacuum step of a blank, which is the same stack with a layer of HfO₂, less this stack's.", "check_against_measurements": "This method missed its check: for six elements, differences between mean shifts were 0.32 V off, where 0.25 was allowed and predicting no change gives 0.44. That supports a large change's direction, and not its size. The other quantities are unchecked. Measured with Al alone, in other stacks: +40 mV for each 10¹⁴/cm² (Suarez-Segovia et al., IEEE Electron Device Letters), and +0.12 V for 0.56 nm of its oxide (Zheng et al., IEEE Transactions on Electron Devices, 2022). No measured shift was compared for In.", "limits": "There is no silicon channel, gate metal or fixed charge, and the layer was put at the interface by hand. The potentials have no explicit long-range electrostatics. PET-MAD's energies favour large dipoles more than r²SCAN's do, so it probably exaggerates differences between layers. The slab's free faces can set its gap. The melt's height is fixed by an assumed volume for each oxide, which the added thickness mostly repeats.", "note": "This is one small glass. Its step scatters from glass to glass by 0.6 to 1.2 V, depending on the layer, so only the mean of many is a prediction. A state's shares are as the DFT code divides it among the atoms, and another division would give other shares.", "zero_of_the_shifts": "The blank only adds HfO₂ to HfO₂, which should shift nothing, yet its vacuum step lies 0.26 ± 0.05 V from that of the stack with no layer, for an unknown cause. So the zero of these shifts is unsure by about that much, and those from the blank were mostly more negative than the measured ones.", "threshold_shift_of_all_cells_V": {"mean": 0.037, "standard_error": 0.075, "cells": 128, "mean_from_the_stack_with_no_layer": 0.302}, "r2SCAN": {"vacuum_step_hafnia_less_silica_eV": -0.263, "slab_gap_eV": 2.389, "highest_filled_state_shares": {"O": 0.95, "Si": 0.0, "Hf": 0.05, "Al": 0.0, "In": 0.0}, "lowest_empty_state_shares": {"O": 0.56, "Si": 0.04, "Hf": 0.02, "Al": 0.02, "In": 0.36}, "threshold_shift_V": -1.577, "largest_force_left_eV_per_angstrom": 0.06, "dopants": {"Al": {"effective_coordination_number": 4.12, "oxygen_bond_angstrom": 1.797, "share_of_its_oxygens_on_Si": 0.29, "share_of_its_oxygens_on_Hf": 0.5}, "In": {"effective_coordination_number": 3.96, "oxygen_bond_angstrom": 2.078, "share_of_its_oxygens_on_Si": 0.45, "share_of_its_oxygens_on_Hf": 0.36}}, "Si_O_Si_bridges": 41, "oxygens_on_one_Si": 14, "O_O_bonds": 0}, "structure_from_the_learned_potentials": {"cell_angstrom": [10.5, 10.5, 29.0], "elements": "O Si O Si O O Si Si O Si O Si O O O O Si O O O O Si Si O O O Si O O O O O Si O O O O Si O O O O Si O O Si Si Si O O O Si O O Si O O O O O O Si Si O O O O O Si Si Si Si O Hf O O Hf O O O Hf Hf O O O Hf O Hf O Hf O O Hf O O O O Hf O O O O O Hf Hf O O Hf Hf O O Hf Hf O Hf O O Hf O O O O O O O O Hf O Hf O Hf O O O O O O Hf O O O Hf Hf Hf O Al O Al In O In O O Al O In O O O In Al O O O", "tags": "00111000011111000101011110011001010101110110101111110011011000000000001111222222211212111121222212111111212122222222212111122221112212121111211111111111111111111111", "positions_angstrom": [[10.264, 2.8, 5.525], [2.263, 7.018, 7.069], [0.796, 4.36, 12.576], [7.02, 9.883, 12.329], [3.947, 9.109, 9.904], [3.798, 2.827, 8.314], [10.419, 5.594, 7.564], [8.931, 3.667, 6.033], [3.517, 6.931, 6.066], [6.006, 2.149, 16.163], [3.348, 4.1, 13.142], [3.935, 2.682, 9.927], [9.146, 6.529, 10.777], [4.612, 1.226, 10.218], [2.628, 7.058, 8.649], [5.298, 7.05, 7.89], [6.586, 6.3, 8.482], [7.746, 8.461, 12.806], [7.691, 7.498, 8.547], [8.978, 6.543, 14.139], [1.378, 5.684, 6.886], [9.382, 1.285, 11.221], [10.277, 9.498, 15.286], [9.117, 2.245, 9.922], [0.235, 0.391, 10.949], [4.754, 1.205, 6.372], [3.985, 2.627, 6.71], [6.161, 9.651, 10.974], [6.611, 7.258, 15.082], [5.816, 10.239, 8.343], [1.142, 0.468, 6.155], [5.678, 5.521, 12.461], [9.658, 3.0, 8.595], [3.114, 7.639, 17.618], [2.437, 2.69, 6.161], [10.14, 0.587, 15.372], [10.167, 6.987, 8.341], [7.896, 7.824, 14.286], [4.706, 3.978, 10.508], [3.42, 9.864, 13.546], [7.506, 3.908, 5.247], [1.6, 8.458, 10.646], [5.144, 10.201, 9.866], [3.308, 9.922, 7.465], [9.492, 2.354, 12.44], [5.055, 7.336, 6.302], [0.523, 9.571, 10.027], [9.075, 7.457, 9.446], [6.279, 5.887, 9.989], [8.187, 0.37, 11.759], [9.533, 8.939, 9.905], [2.209, 3.301, 12.337], [1.452, 8.335, 6.561], [1.031, 9.946, 8.561], [3.034, 7.795, 10.031], [2.539, 2.782, 10.848], [5.306, 8.948, 6.079], [3.818, 6.602, 10.854], [7.39, 1.305, 16.415], [5.923, 6.235, 5.437], [10.247, 4.506, 8.747], [1.723, 9.815, 7.14], [6.281, 4.722, 6.008], [6.855, 5.044, 7.498], [4.933, 3.802, 6.08], [8.547, 2.899, 7.416], [9.44, 5.187, 6.343], [0.447, 2.175, 8.01], [0.943, 2.064, 6.44], [4.836, 10.209, 7.037], [0.056, 3.053, 13.387], [5.068, 5.508, 10.984], [9.972, 2.428, 17.775], [4.965, 7.189, 16.293], [0.666, 6.418, 23.69], [0.661, 8.859, 23.751], [9.415, 2.471, 23.328], [2.411, 6.467, 21.731], [4.161, 6.416, 23.688], [2.412, 1.219, 21.747], [2.412, 7.713, 23.32], [4.087, 4.032, 18.422], [0.643, 2.582, 20.018], [9.412, 9.192, 21.938], [7.659, 7.895, 19.949], [5.914, 2.471, 23.329], [4.126, 0.116, 20.064], [6.019, 1.548, 19.618], [5.307, 5.65, 17.816], [2.455, 6.745, 19.588], [5.909, 6.471, 21.73], [2.341, 10.277, 18.229], [0.665, 5.054, 22.213], [2.412, 3.937, 21.931], [7.663, 8.86, 23.753], [0.663, 3.616, 23.747], [9.475, 10.242, 18.255], [9.412, 7.715, 23.321], [5.486, 2.687, 17.63], [1.754, 7.006, 12.857], [7.609, 5.387, 20.016], [4.825, 1.425, 15.363], [2.415, 2.758, 18.092], [9.246, 6.478, 19.526], [4.163, 10.306, 22.229], [0.696, 0.046, 20.088], [9.415, 6.467, 21.734], [0.758, 3.947, 18.574], [7.664, 10.307, 22.231], [5.914, 3.942, 21.934], [7.664, 1.174, 23.706], [2.413, 2.469, 23.329], [0.663, 10.306, 22.23], [9.416, 3.937, 21.929], [7.666, 5.054, 22.21], [0.666, 1.172, 23.706], [4.161, 8.858, 23.749], [9.396, 1.389, 19.632], [4.164, 1.172, 23.704], [6.192, 10.341, 13.603], [4.166, 7.908, 19.834], [9.702, 5.131, 17.919], [4.207, 5.31, 20.087], [5.914, 9.196, 21.941], [7.666, 3.616, 23.744], [5.913, 1.223, 21.747], [5.912, 7.714, 23.32], [8.766, 8.829, 15.282], [7.659, 9.234, 18.502], [5.982, 0.003, 18.302], [4.162, 5.053, 22.212], [2.412, 9.192, 21.938], [7.716, 0.044, 20.132], [9.414, 1.218, 21.748], [6.642, 3.385, 15.25], [7.661, 6.419, 23.684], [0.765, 7.847, 19.178], [2.435, 1.359, 19.637], [0.593, 5.372, 20.098], [5.962, 8.015, 17.977], [4.162, 3.614, 23.745], [9.145, 2.075, 16.076], [4.237, 9.39, 18.358], [5.912, 6.62, 19.582], [9.93, 3.465, 14.795], [0.66, 9.528, 18.536], [4.22, 5.415, 15.398], [1.867, 7.622, 16.403], [5.385, 4.368, 14.051], [8.748, 7.522, 17.758], [2.46, 5.679, 14.318], [7.743, 2.49, 19.535], [2.975, 7.676, 15.03], [2.266, 8.623, 13.649], [4.703, 9.253, 16.138], [10.304, 6.647, 12.403], [1.465, 2.204, 13.298], [0.573, 9.018, 13.984], [1.008, 6.173, 15.822], [9.49, 6.327, 16.251], [4.722, 10.306, 14.636], [4.255, 2.638, 19.877], [0.628, 8.892, 16.597], [2.368, 5.232, 18.241]]}, "structure_after_r2SCAN": {"cell_angstrom": [10.5, 10.5, 29.0], "elements": "O Si O Si O O Si Si O Si O Si O O O O Si O O O O Si Si O O O Si O O O O O Si O O O O Si O O O O Si O O Si Si Si O O O Si O O Si O O O O O O Si Si O O O O O Si Si Si Si O Hf O O Hf O O O Hf Hf O O O Hf O Hf O Hf O O Hf O O O O Hf O O O O O Hf Hf O O Hf Hf O O Hf Hf O Hf O O Hf O O O O O O O O Hf O Hf O Hf O O O O O O Hf O O O Hf Hf Hf O Al O Al In O In O O Al O In O O O In Al O O O", "tags": "00111000011111000101011110011001010101110110101111110011011000000000001111222222211212111121222212111111212122222222212111122221112212121111211111111111111111111111", "positions_angstrom": [[10.264, 2.8, 5.525], [2.263, 7.018, 7.069], [0.858, 4.324, 12.429], [7.078, 9.836, 12.205], [3.934, 9.126, 9.887], [3.798, 2.827, 8.314], [10.419, 5.594, 7.564], [8.931, 3.667, 6.033], [3.517, 6.931, 6.066], [6.126, 2.086, 15.933], [3.408, 4.013, 13.067], [3.97, 2.674, 9.915], [9.159, 6.483, 10.732], [4.654, 1.226, 10.218], [2.628, 7.058, 8.649], [5.298, 7.05, 7.89], [6.586, 6.3, 8.482], [7.825, 8.418, 12.586], [7.691, 7.498, 8.547], [9.038, 6.524, 13.934], [1.378, 5.684, 6.886], [9.401, 1.293, 11.191], [10.353, 9.539, 14.988], [9.114, 2.251, 9.905], [0.255, 0.408, 10.926], [4.754, 1.205, 6.372], [3.985, 2.627, 6.71], [6.198, 9.602, 10.877], [6.685, 7.278, 14.865], [5.816, 10.239, 8.343], [1.142, 0.468, 6.155], [5.675, 5.501, 12.456], [9.658, 3.0, 8.595], [3.214, 7.674, 17.362], [2.437, 2.69, 6.161], [10.152, 0.632, 15.042], [10.167, 6.987, 8.341], [7.975, 7.816, 14.076], [4.735, 3.97, 10.486], [3.488, 9.853, 13.303], [7.506, 3.908, 5.247], [1.614, 8.465, 10.639], [5.143, 10.2, 9.85], [3.308, 9.922, 7.465], [9.494, 2.36, 12.408], [5.055, 7.336, 6.302], [0.529, 9.573, 10.028], [9.074, 7.452, 9.441], [6.312, 5.87, 9.983], [8.194, 0.38, 11.67], [9.55, 8.924, 9.917], [2.245, 3.256, 12.267], [1.452, 8.335, 6.561], [1.031, 9.946, 8.561], [3.052, 7.794, 10.024], [2.556, 2.747, 10.774], [5.306, 8.948, 6.079], [3.866, 6.609, 10.814], [7.445, 1.161, 16.213], [5.923, 6.235, 5.437], [10.247, 4.506, 8.747], [1.723, 9.815, 7.14], [6.281, 4.722, 6.008], [6.855, 5.044, 7.498], [4.933, 3.802, 6.08], [8.547, 2.899, 7.416], [9.44, 5.187, 6.343], [0.447, 2.175, 8.01], [0.943, 2.064, 6.44], [4.836, 10.209, 7.037], [0.099, 3.07, 13.295], [5.095, 5.499, 10.973], [10.041, 2.46, 17.476], [5.042, 7.218, 16.067], [0.746, 6.515, 23.388], [0.741, 8.956, 23.449], [9.496, 2.568, 23.026], [2.492, 6.564, 21.429], [4.241, 6.513, 23.386], [2.493, 1.316, 21.445], [2.492, 7.81, 23.018], [4.172, 4.104, 18.116], [0.725, 2.659, 19.719], [9.492, 9.289, 21.636], [7.755, 7.989, 19.647], [5.995, 2.568, 23.027], [4.193, 0.207, 19.774], [6.094, 1.618, 19.341], [5.445, 5.701, 17.552], [2.545, 6.8, 19.304], [5.989, 6.568, 21.428], [2.418, 10.35, 17.933], [0.745, 5.151, 21.911], [2.493, 4.034, 21.63], [7.744, 8.956, 23.451], [0.743, 3.713, 23.446], [9.562, 10.301, 17.934], [9.493, 7.812, 23.019], [5.566, 2.703, 17.336], [1.859, 6.932, 12.7], [7.69, 5.474, 19.722], [4.926, 1.514, 15.024], [2.5, 2.812, 17.78], [9.33, 6.551, 19.242], [4.243, 10.403, 21.927], [0.765, 0.121, 19.775], [9.496, 6.564, 21.432], [0.841, 4.001, 18.28], [7.744, 10.404, 21.929], [5.994, 4.039, 21.632], [7.744, 1.271, 23.404], [2.494, 2.566, 23.027], [0.743, 10.403, 21.928], [9.497, 4.034, 21.628], [7.746, 5.15, 21.908], [0.746, 1.269, 23.404], [4.241, 8.955, 23.447], [9.463, 1.458, 19.336], [4.244, 1.269, 23.403], [6.273, 10.269, 13.489], [4.253, 7.986, 19.566], [9.739, 5.14, 17.68], [4.283, 5.393, 19.777], [5.994, 9.293, 21.64], [7.747, 3.713, 23.442], [5.994, 1.32, 21.445], [5.992, 7.811, 23.018], [8.853, 8.859, 15.005], [7.74, 9.305, 18.186], [6.038, 0.053, 18.053], [4.243, 5.15, 21.91], [2.492, 9.289, 21.636], [7.809, 0.126, 19.818], [9.494, 1.315, 21.446], [6.892, 3.286, 15.049], [7.741, 6.516, 23.382], [0.867, 7.918, 18.828], [2.515, 1.439, 19.336], [0.688, 5.456, 19.79], [6.038, 8.08, 17.689], [4.242, 3.712, 23.443], [9.139, 2.081, 15.834], [4.305, 9.455, 18.095], [6.008, 6.703, 19.306], [9.998, 3.559, 14.685], [0.742, 9.609, 18.229], [4.301, 5.345, 15.283], [1.932, 7.664, 16.185], [5.45, 4.228, 13.977], [8.828, 7.558, 17.455], [2.558, 5.644, 14.193], [7.812, 2.564, 19.212], [3.076, 7.662, 14.814], [2.354, 8.592, 13.425], [4.736, 9.321, 15.909], [10.41, 6.645, 12.275], [1.48, 2.18, 13.226], [0.642, 9.01, 13.686], [1.069, 6.22, 15.604], [9.534, 6.265, 16.001], [4.757, 10.324, 14.416], [4.329, 2.725, 19.575], [0.744, 8.987, 16.285], [2.454, 5.285, 17.943]]}, "run_times": ["melt and quench of 2 cells with the learned potential PET-MAD, 64 runs (164 atoms): 1,983 to 5,738 s each on 4 vCPUs (AMD EPYC, Intel Xeon).", "r²SCAN relaxation, 128 runs (164 atoms): 97 to 1,461 s each on 16 vCPUs (AMD EPYC, Intel Xeon).", "HSE06 single point, 4 runs (164 atoms): 412 to 609 s each on 16 vCPUs (AMD EPYC)."]}